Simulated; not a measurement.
{"formula": "Rb2NaAlCl6", "space_group": "Fm-3m", "property": "electric field gradients and quadrupole couplings", "method": {"name": "r²SCAN+rVV10", "program": "dft", "known_error": "In our tests on 74 crystals, 83 quadrupole couplings of various elements lay typically 10% from the measured ones, and within 25% four times in five, though small ones can be far off."}, "notes": ["The gradients are for atoms at rest. Vzz is the tensor's principal value of largest size. A coupling is the size of eQVzz/h, for the isotope's tabulated quadrupole moment Q (Stone, IAEA, INDC(NDS)-0833, 2021).", "The remaining notes are on the crystal's structure and ground state.", "The gap of a halide in r²SCAN+rVV10 is typically 25 to 35% too narrow, by our tests."], "structure": {"cell": {"a": 10.018}, "sites": [["Rb", "8c", 0.25, 0.25, 0.25], ["Na", "4a", 0, 0, 0], ["Al", "4b", 0.5, 0.5, 0.5], ["Cl", "24e", 0.2679, 0, 0]], "relaxed_in": "r²SCAN+rVV10", "starting_structure": "a calculated one from the Materials Project"}, "values": {"sites": {"Rb": {"Vzz_1e21_V_per_m2": 0.0}, "Na": {"Vzz_1e21_V_per_m2": 0.0}, "Al": {"Vzz_1e21_V_per_m2": 0.0}, "Cl": {"Vzz_1e21_V_per_m2": 10.7, "asymmetry": 0.0, "Vzz_axis": "along ⟨100⟩ (towards a neighbouring Al)", "isotope": "35Cl", "quadrupole_coupling_size_MHz": 21.0, "highest_NQR_line_MHz": 10.5}}}, "ground_state": {"method": "r²SCAN+rVV10", "program": "dft", "energy_above_hull_meV_per_atom": 0, "magnetic_order": "none"}, "notes_on_the_results": {"notes": ["Among the atoms of Cl, Vzz lies along 3 different directions.", "By Löwdin's projections, Cl's p orbital along the axis of Vzz holds 1.74 electrons, and the two across it 1.94 each on average. These counts move charge from anions to cations, so they compare only between sites with like neighbours, and to about 0.03 electron. In our tests such counts followed large changes of a gradient, but not always those of about 10%."]}, "run_times": {"this_property": ["r²SCAN+rVV10 single point with electric field gradients (10 atoms, 6×6×6 k-mesh): 13 s on 4 vCPUs (Intel Xeon).", "r²SCAN+rVV10 single point (10 atoms, 6×6×6 k-mesh): 14 s on 4 vCPUs (Intel Xeon).", "Together these used 1.8 vCPU-minutes."]}}